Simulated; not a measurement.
{"formula": "EuAs2O6", "space_group": "P-31m", "property": "Bader charges", "method": {"name": "r²SCAN, with Bader's analysis of the density", "program": "our DFT code", "known_error": "In our tests on over 100 crystals, our DFT code's and VASP's mean charges of an element differed by 0.01 e in the median, and by about 0.3 e at most, in perchlorates, where our DFT code's match a calculation with all the electrons."}, "notes": ["A Bader charge is not an oxidation state: in a salt it's usually smaller, and in an alloy it also counts how the atoms share the space.", "Our own script averages the atoms' charges, and gives any maximum of the density on a bond between two like atoms of a non-metal or metalloid to those atoms.", "Electrons between the atoms, as in an electride, count as an atom's unless the density has a maximum there.", "The remaining notes are on the crystal's structure and ground state.", "r²SCAN can make the volume of a compound of divalent Eu 5% too small.", "Going by its formulas, the lowest mixture of competing phases holds more trivalent Eu than the crystal does. r²SCAN binds that ion too weakly, and so puts the crystal too low against that mixture, by up to about 70 meV per atom.", "r²SCAN can choose the wrong magnetic order in a metal."], "caution": "The crystal's structure or ground state is in some doubt; see the notes after the results.", "structure": {"cell": {"a": 4.901, "c": 5.372}, "sites": [["Eu", "1a", 0, 0, 0], ["As", "2d", "1/3", "2/3", 0.5], ["O", "6k", 0.3822, 0, 0.3062]], "relaxed_in": "r²SCAN", "starting_structure": "a calculated one from the Open Quantum Materials Database"}, "values": {"mean_charges_e": {"Eu": 1.78, "As": 2.81, "O": -1.24}, "mean_basin_volumes_Å3": {"Eu": 18.5, "As": 6.1, "O": 13.5}}, "ground_state": {"method": "r²SCAN", "program": "our DFT code", "energy_above_hull_meV_per_atom": 48, "magnetic_order": "ferromagnetic", "kind_of_order_is_decided_in_this_method": false}, "notes_on_the_results": {"notes": ["The remaining notes are on the crystal's structure and ground state.", "Another structure of this formula, one built by analogy with a form of SrAs₂O₆, in space group P6_3/mcm, lies 6 meV per atom below the crystal.", "The magnetic order is undecided, since the lowest states are too close to rank with confidence.", "r²SCAN puts europium's filled 4f states too high, which often closes a gap, and then makes its magnetic order unreliable. In that functional the crystal's electrons nearly fill whole bands, so the real one may well be a semiconductor."]}, "run_times": {"this_property": ["Our DFT code, r²SCAN single point with Bader charges (9 atoms, 800 k-points, spin-polarised): 6.0 min on 16 vCPUs (Intel Xeon)."]}}